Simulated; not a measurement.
{"formula": "K4NpS5", "space_group": "I4/m", "property": "band gap", "method": {"name": "HSE06, without phonons or spin–orbit coupling", "program": "dft", "known_error": "We have no test on such magnets, and in our tests on four magnetic dioxides of actinides HSE06 missed the measured gap by 0.3 eV on average."}, "notes": ["Whether the gap is direct is judged in the zone of the magnetic cell, which is twice as large as the crystal's primitive cell and folds its bands.", "Spin–orbit coupling, which is left out, splits a partly filled f shell, and may change this gap markedly.", "The remaining notes are on the crystal's structure and ground state.", "A partly filled 5f shell has several states in r²SCAN, and a calculation can end in one that is up to 0.1 eV per atom above the lowest, with another gap and another ranking of the magnetic orders.", "The ground state's moments on neptunium are the spins alone, without the orbital moments that spin–orbit coupling brings. The real moments on neptunium, and their order, may be quite different, or they may vanish.", "r²SCAN puts the filled 5f levels of neptunium too high and the empty ones too low, so the real gap may be much wider than r²SCAN's.", "r²SCAN+rVV10 can choose the wrong magnetic order, or give one to a crystal that really has none."], "caution": "The crystal's structure or ground state is in some doubt; see the notes after the results.", "structure": {"cell": {"a": 9.736, "c": 5.877}, "sites": [["K", "8h", 0.1956, 0.4057, 0], ["Np", "2a", 0, 0, 0], ["S", "2b", 0, 0, 0.5], ["S", "8h", 0.0817, 0.7571, 0]], "relaxed_in": "r²SCAN+rVV10", "starting_structure": "a calculated one, made by putting other elements into a structure from the Materials Project or the Crystallography Open Database and relaxing it with the learned potential PET-OMat"}, "values": {"band_gap_eV": 1.51, "gap_type": "indirect, but nearly direct", "least_direct_gap_eV": 1.53, "band_gap_with_spin_orbit_eV": null}, "ground_state": {"method": "r²SCAN+rVV10", "program": "dft", "energy_above_hull_meV_per_atom": 121, "band_gap_eV": 0.71, "band_gap_with_spin_orbit_eV": 0.6, "magnetic_order": "antiferromagnetic"}, "notes_on_the_results": {"notes": ["HSE06 with spin–orbit coupling isn't set up here for magnets. The change that the coupling makes in r²SCAN+rVV10 would leave a gap of 1.40 eV, but what it does to this partly filled shell there needn't hold in HSE06.", "The remaining notes are on the crystal's structure and ground state.", "The crystal's relaxation moved far from the starting structure."]}, "run_times": {"this_property": ["HSE06 single point with band energies (20 atoms, 18 k-points, bands at 6 k-points, spin-polarised): 5.2 min on 32 vCPUs (AMD EPYC).", "PBEsol+U single point, 6 runs (20 atoms, 8 k-points, spin-polarised): 19 to 46 s each on 4 vCPUs, summing to 2.7 min.", "PBEsol+U single point (20 atoms, 8 k-points, spin-polarised): 38 s on 16 vCPUs (Intel Xeon).", "PBEsol+U search for the lowest filling of the orbitals (20 atoms, 8 k-points, spin-polarised, light settings): 61 s on 4 vCPUs (AMD EPYC).", "HSE06 single point (20 atoms, 18 k-points, spin-polarised): 2.7 min on 32 vCPUs (AMD EPYC).", "Together these used 4.7 vCPU-hours."]}}